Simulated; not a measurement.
{"formula": "EuNiAmSbO6", "space_group": "F-43m", "property": "magnetic ground state among collinear orders", "method": {"name": "r²SCAN+U (U = 2.4 eV on Ni)", "program": "dft", "known_error": "On oxides and halides with a U in our tests, it told rightly whether a magnet has a net moment or is an antiferromagnet in 158 of 184, missed measured ordered moments by 0.3 μB on average, and gave an order to 10 of 11 that really have none."}, "notes": ["The moments are spins alone, and a site's is that within a sphere whose radius is about 0.4 of its atom's shortest bond.", "The values with spin–orbit coupling rest on a further run, with no atom moved and the spins started along c. All the others leave it out.", "The polarisation is averaged over about 0.1 eV.", "Eu's filled 4f levels lie too high, and can add states of one spin at the Fermi level, so the polarisation may be far too large.", "Nearly all the compounds of Am from which the hull is built are copies of like elements' compounds, so a missing competing phase is likelier than usual.", "r²SCAN puts Eu's filled 4f levels too high, which narrows the gap of a compound of divalent Eu or closes it, and its volume can be 5% too small.", "A partly filled 5f shell has several states in r²SCAN, and a calculation can end in one that is up to 0.1 eV per atom above the lowest, with another gap and another ranking of the magnetic orders. In our tests against measurement, r²SCAN bound trivalent americium too weakly, by about 0.8 eV for each Am atom, and tetravalent by 0.4. So it can make americium divalent where it really isn't.", "The moments on americium are the spins alone, without the orbital moment. In trivalent americium, the usual kind, the orbital moment cancels the spin, so americium may really have no moment."], "caution": "Some of these results are doubtful; see the notes after them.", "structure": {"cell": {"a": 7.91}, "sites": [["Eu", "4a", 0, 0, 0], ["Ni", "4c", 0.25, 0.25, 0.25], ["Am", "4b", 0.5, 0.5, 0.5], ["Sb", "4d", 0.75, 0.75, 0.75], ["O", "24g", 0.5036, 0.25, 0.25]], "relaxed_in": "r²SCAN+U (U = 2.4 eV on Ni)", "starting_structure": "a guess, made by putting other elements into another crystal's structure, with its cell estimated from like compounds, by learned potentials and a fit to DFT's volumes"}, "values": {"magnetic_order": "ferrimagnetic", "kind_of_order_is_decided_in_this_method": false, "net_moment_μB_per_formula_unit": 11.0, "magnetisation_T": 1.04, "site_moments_μB": {"Eu": 6.59, "Ni": -1.7, "Am": 6.11, "O": -0.06}, "spin_polarisation_at_fermi_level_percent": 100, "whole_band_gap_of_the_insulating_spin_eV": 3.17, "with_spin_orbit": {"sizes_of_spin_moments_μB": {"Eu": 6.57, "Ni": 1.69, "Am": 5.92}, "net_spin_moment_μB_per_formula_unit": 10.82}, "without_it_on_the_same_k_points": {"sizes_of_spin_moments_μB": {"Eu": 6.59, "Ni": 1.7, "Am": 6.11}, "net_spin_moment_μB_per_formula_unit": 11.0}, "list_of_orders": [{"order": "the ground state's order (spins opposed in all of the Am–Ni pairs at 3.42 Å, none of the Am–Am pairs at 5.59 Å, all of the Eu–Ni pairs at 3.42 Å and none of the Am–Eu pairs at 3.94 Å)", "energy_meV_per_magnetic_atom": -16.7}, {"order": "spins opposed in half of the Am–Ni pairs at 3.42 Å, 2/3 of the Am–Am pairs at 5.59 Å, half of the Eu–Ni pairs at 3.42 Å and none of the Am–Eu pairs at 3.94 Å", "energy_meV_per_magnetic_atom": -15.8}, {"order": "Am opposed to Eu and Ni (spins opposed in all of the Am–Ni pairs at 3.42 Å, none of the Am–Am pairs at 5.59 Å, none of the Eu–Ni pairs at 3.42 Å and all of the Am–Eu pairs at 3.94 Å)", "energy_meV_per_magnetic_atom": -12.7}, {"order": "Eu opposed to Ni and Am (spins opposed in none of the Am–Ni pairs at 3.42 Å, none of the Am–Am pairs at 5.59 Å, all of the Eu–Ni pairs at 3.42 Å and all of the Am–Eu pairs at 3.94 Å)", "energy_meV_per_magnetic_atom": -12.0}, {"order": "parallel spins", "energy_meV_per_magnetic_atom": 0}]}, "ground_state": {"method": "r²SCAN+U", "program": "dft", "energy_above_hull_meV_per_atom": 145}, "notes_on_the_results": {"notes": ["By their coarse meshes of k-points, the list's energies can be several meV off.", "The lowest calculated mixture of competing phases rests on the fitted energy of Ni, with which that metal's compounds are usually off by 0.1 eV for each of its atoms, and seldom by over 0.3. Alloys and other metal-rich compounds of Ni are left out in r²SCAN+U, and one of them might lower the mixture.", "The magnetic order is undecided, since the lowest states are too close to rank with confidence. One of them has opposed spins and no net moment, and the values are for another. Ni and Am spins are opposed in all of the Am–Ni pairs at 3.42 Å. The pairs of Ni and Am spins that O bridges at over 140° are Am–O–Am at 5.59 Å (179°), all parallel.", "This is the lowest state found from 24 collinear starts. The list's distances and energies, per Eu or Ni or Am atom, are from rougher runs with fewer k-points, on one structure close to the final one. With the two compared states relaxed and with the full k-points, this state lies 3.8 meV per Eu or Ni or Am atom below parallel spins. The list leaves out further states, from −5.3 up.", "The starting structure's symmetry leaves electrons in a partly filled degenerate level, so strains that split it were tried too, and led to this state. Parallel spins weren't found with the same distortion, so the small difference between the two may hold more than a coupling of the spins.", "A distortion to a lower symmetry strains the crystal by up to 0.3%, which is averaged out in the structure that is given.", "The electrons with a U may settle in several states, and this is the lowest that a search found in this cell.", "It is a half-metal, with its gap in the minority spin. r²SCAN puts the filled 5f levels of americium too high and the empty ones too low, which can close a gap, and then makes its magnetic order and spin polarisation unreliable.", "The crystal comes out as a metal with its U, which suits insulators: a U favours moments, and an order of charges or orbitals that would open a gap can be missed.", "Spin–orbit coupling takes the ground state's density of states at the Fermi level from 0.81 to 1.00 per eV per atom. So large a change may come from a sharp peak, and is then unreliable."]}}